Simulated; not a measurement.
{"formula": "NiCoAs2S2", "space_group": "P2_1", "property": "band gap", "method": {"name": "HSE06, without phonons or spin–orbit coupling", "program": "dft", "known_error": "In our tests HSE06 and r²SCAN disagreed on which magnets are half-metals, as on Co₂MnSi and Co₂FeSi, and we have no test of one spin's gap against measurement."}, "notes": ["HSE06 exaggerates a metal's splitting of the spins, and can make a half-metal of one that really has no such gap, or no moments.", "The calculation keeps the crystal's symmetry, so it could miss a gap that needs orbitals or charges to order, or atoms to pair.", "The remaining notes are on the crystal's structure and ground state.", "r²SCAN can give a metal moments that are too large, or that the real one lacks, and can choose the wrong order."], "values": {"band_gap_eV": 0.0, "gap_of_one_spin_eV": 2.26, "sizes_of_the_largest_moments_within_atomic_spheres_μB": {"Ni": 0.94, "Co": 0.53, "As": 0.11}}, "structure": {"cell": {"a": 5.633, "b": 5.637, "c": 5.629, "beta": 90.04}, "sites": [["Ni", "2a", 0.0061, 0, 0.2437], ["Co", "2a", 0.4953, 0.9885, 0.7443], ["As", "2a", 0.1238, 0.6103, 0.366], ["As", "2a", 0.3858, 0.3721, 0.8716], ["S", "2a", 0.1209, 0.8813, 0.8622], ["S", "2a", 0.3891, 0.1124, 0.3692]], "relaxed_in": "r²SCAN", "starting_structure": "a calculated one from the Materials Project"}, "ground_state": {"method": "r²SCAN", "program": "dft", "energy_above_hull_meV_per_atom": 14, "band_gap_eV": 0.0, "magnetic_order": "ferromagnetic"}, "notes_on_the_results": {"notes": ["It is a half-metal in HSE06: the minority spin has a gap of 2.26 eV, with the Fermi level about 0.9 eV above the gap's lower edge.", "In r²SCAN it is a half-metal too."]}, "run_times": {"this_property": ["HSE06 single point with band energies, 2 runs (12 atoms, 90 k-points, bands at 15 k-points, spin-polarised): 77 to 82 s each on 16 vCPUs.", "PBEsol+U single point, 6 runs (12 atoms, 3×3×3 k-mesh, spin-polarised): 7 to 25 s each on 4 vCPUs, summing to 2.0 min.", "PBEsol+U search for the lowest filling of the orbitals (12 atoms, 3×3×3 k-mesh, spin-polarised, light settings): 39 s on 4 vCPUs (AMD EPYC).", "Together these used 53 vCPU-minutes."]}}